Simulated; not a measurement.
{"formula": "Y5In", "space_group": "Amm2", "property": "relaxed structure and formation energy", "method": {"name": "r²SCAN", "program": "dft", "known_error": "On alloys and other crystals with few anions or none in our tests, it missed measured formation enthalpies by 0.05 eV per atom and volumes by 1.5% on average. Its competing phases and elements may have used any of our builds. Put on one zero, their energies agreed within 0.13 meV per atom in nine of ten, but about one magnetic run in fifty ended in another state."}, "notes": ["A learned potential took the relaxation's first steps, and DFT finished it. No distortion of lower symmetry was looked for, except any that an order of spins or orbitals brings, so the crystal may be unstable against one.", "The hull is built from a list of measured and predicted phases of these elements, in the same method. Most of those were relaxed by a learned potential and then loosely by DFT, which in a few left the potential's cell as it was.", "In our tests the cohesive energies of 22 transition metals missed by 0.4 eV per atom on average, and a compound carries its elements' errors in proportion.", "The states at the Fermi level are averaged over about 0.1 eV.", "A label such as Y1 counts that element's sites, in the structure's order.", "The formation energy is relative to hcp Y (ferromagnetic in r²SCAN, unlike the real metal; the moments lower that metal by about 40 meV per Y atom) and tetragonal In.", "r²SCAN can give a metal moments that are too large, or that the real one lacks, and can choose the wrong order."], "caution": "Some of these results are doubtful; see the notes after them.", "structure": {"cell": {"a": 5.579, "b": 3.646, "c": 18.276}, "sites": [["Y", "2a", 0, 0, 0], ["Y", "2a", 0, 0, 0.3218], ["Y", "2a", 0, 0, 0.6564], ["Y", "2b", 0.5, 0, 0.2052], ["Y", "2b", 0.5, 0, 0.8792], ["In", "2b", 0.5, 0, 0.5477]], "relaxed_in": "r²SCAN", "before_relaxation": {"source": "a calculated one from the Alexandria database", "space_group": "Amm2", "cell": {"a": 5.545, "b": 3.605, "c": 18.334}, "sites": [["Y", "2a", 0, 0, 0], ["Y", "2a", 0, 0, 0.3246], ["Y", "2a", 0, 0, 0.6582], ["Y", "2b", 0.5, 0, 0.2089], ["Y", "2b", 0.5, 0, 0.8804], ["In", "2b", 0.5, 0, 0.5495]]}}, "values": {"formation_energy_eV_per_atom": -0.154, "energy_above_hull_meV_per_atom": 94, "cohesive_energy_eV_per_atom": 3.99, "band_gap_eV": 0.0, "states_at_fermi_level_per_eV_per_atom": 0.71, "unenhanced_sommerfeld_coefficient_mJ_per_K2_per_mol_of_atoms": 1.68, "density_g_per_cm3": 5.0, "volume_Å3_per_atom": 30.98, "magnetic_order": "antiferromagnetic", "kind_of_order_is_decided_in_this_method": true, "net_moment_μB_per_formula_unit": 0.0, "dimensions_of_bonding": 3, "is_polar": true, "nearest_neighbours_Å": {"Y–Y": 3.39, "Y–In": 3.41}, "neighbours": {"Y1": "8 Y at 3.39 to 3.73 Å and 4 In at 3.44 Å [anticuboctahedron]", "Y2": "12 Y at 3.49 to 3.73 Å [anticuboctahedron]", "Y3": "10 Y at 3.39 to 3.65 Å and 2 In at 3.42 Å [anticuboctahedron]", "Y4": "2 In at 3.41 Å and 10 Y at 3.45 to 3.67 Å [anticuboctahedron]", "Y5": "10 Y at 3.49 to 3.67 Å and 2 In at 3.58 Å [anticuboctahedron]", "In": "10 Y at 3.41 to 3.58 Å and 2 In at 3.65 Å [anticuboctahedron]"}, "lowest_mixture_of_other_formulas": [{"formula": "Y2In", "space_group": "P6_3/mmc", "share_of_atoms": 0.5, "formation_energy_eV_per_atom": -0.495, "structure_is_from": "the Materials Project"}, {"formula": "Y", "share_of_atoms": 0.5}], "energy_above_that_mixture_meV_per_atom": 94}, "notes_on_the_results": {"notes": ["Another structure of this formula, one from Alexandria in space group Cmmm, lies 27 meV per atom below the crystal. That structure has a formation energy of −0.181 eV per atom and 30.5 Å³ per atom, and is listed with 6 atoms in its primitive cell. On its own mesh of k-points, that structure's gap is zero in r²SCAN.", "In its magnetic order, a distortion shifts atoms by up to 0.02 Å, which is averaged out in the structure that is given."]}, "run_times": {"relaxation_and_ground_state": ["The learned potential PET-MAD, first guess at the structure, which DFT may not use (6 atoms): 14 s on 4 vCPUs (AMD EPYC).", "r²SCAN single point, 6 runs (6 atoms): from 21 s (48 k-points, spin-polarised) to 87 s (480 k-points, spin-polarised) on 4 vCPUs (Intel Xeon), summing to 5.5 min.", "r²SCAN single point, 15 runs (spin-polarised): from 29 s (12 atoms, 144 k-points, light settings) to 6.1 min (24 atoms, 80 k-points, light settings) on 16 vCPUs (Intel Xeon), summing to 24 min.", "r²SCAN relaxation, 3 runs (spin-polarised): from 46 s (6 atoms, 200 k-points, 5 steps) to 5.5 min (24 atoms, 80 k-points, 5 steps) on 16 vCPUs (Intel Xeon), summing to 7.5 min.", "r²SCAN single point with band energies (24 atoms, 135 k-points, bands at 70 k-points, spin-polarised): 9.1 min on 16 vCPUs (Intel Xeon).", "Together these used 11 vCPU-hours."]}}